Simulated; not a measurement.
{"formula": "Sc3ZnN", "space_group": "Pm-3m", "property": "Bader charges", "method": {"name": "r²SCAN, with Bader's analysis of the density", "program": "our DFT code", "known_error": "In our tests on over 100 crystals, our DFT code's and VASP's mean charges of an element differed by 0.01 e in the median, and by about 0.3 e at most, in perchlorates, where our DFT code's match a calculation with all the electrons."}, "notes": ["A Bader charge is not an oxidation state: in a salt it's usually smaller, and in an alloy it also counts how the atoms share the space.", "Our own script averages the atoms' charges, and gives any maximum of the density on a bond between two like atoms of a non-metal or metalloid to those atoms.", "Electrons between the atoms, as in an electride, count as an atom's unless the density has a maximum there."], "caution": "The crystal's structure or ground state is in some doubt; see the notes after the results.", "values": {"mean_charges_e": {"Sc": 1.49, "Zn": -2.4, "N": -2.06}, "mean_basin_volumes_Å3": {"Sc": 12.1, "Zn": 33.9, "N": 14.3}}, "structure": {"cell": {"a": 4.387}, "sites": [["Sc", "3c", 0, 0.5, 0.5], ["Zn", "1a", 0, 0, 0], ["N", "1b", 0.5, 0.5, 0.5]], "relaxed_in": "r²SCAN", "starting_structure": "a calculated one, made by putting other elements into a structure from the Materials Project or the Crystallography Open Database and relaxing it with the learned potential PET-OMat"}, "ground_state": {"method": "r²SCAN", "program": "our DFT code", "energy_above_hull_meV_per_atom": 11, "magnetic_order": "none"}, "notes_on_the_results": {"notes": ["The remaining notes are on the crystal's structure and ground state.", "The crystal lies 11 meV per atom above another structure of this formula, one from OQMD in space group R-3c."]}, "run_times": {"this_property": ["Our DFT code, r²SCAN single point with Bader charges (5 atoms, 11×11×11 k-mesh): 4 s on 4 vCPUs (AMD EPYC)."]}}